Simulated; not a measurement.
{"formula": "Li5TlO4", "space_group": "P4_2/nmc", "property": "point defect", "of": {"defect": "O vacancy", "site": ["O", "8g", 0.25, 0.6359, 0.0238]}, "method": {"name": "r²SCAN supercell at one k-point, searched from several starting structures in PBEsol, corrected for its size, and set against HSE06's band edges", "program": "VASP 6.6.1, with our DFT code for the band edges and the permittivity, and pydefect 0.10.1 for the correction", "known_error": "Seven anion vacancies' levels were 0.6 eV from measured ones on average; formation energies were 0.5 eV off for Schottky and Frenkel pairs, nearly all in halides, and a like calculation of neutral oxygen vacancies was 0.8 eV off."}, "notes": ["In such a compound of Tl, HSE06's gap may be too wide as well as too narrow, and the levels' depths err with it. The edges' error also passes into the formation energies of charged states, and of those with a shallow or localised carrier.", "The remaining notes are on the crystal's structure and ground state.", "The gap in r²SCAN is typically 20 to 30% too narrow, by our tests."], "caution": "Some of these results are doubtful; see the notes after them.", "values": {"host_band_gap_eV": 3.3, "stable_charges": [2, 1, 0], "further_charges_may_be_stable": true, "transition_levels": [{"charges": "+2/+1", "above_valence_band_eV": 1.26, "below_conduction_band_eV": 2.05}, {"charges": "+1/0", "above_valence_band_eV": 1.65, "below_conduction_band_eV": 1.65}], "formation_energy_with_fermi_level_at_valence_band_top_eV": {"+2": -1.98, "+1": -0.72, "0": 0.93}, "formation_energy_with_fermi_level_in_mid_gap_eV": 0.93, "growth_for_these_energies": {"favours_the_defect": "most", "chemical_potentials_from_elements_at_0_K_eV": {"O": -1.35}, "in_equilibrium_with": ["solid Li₂O from the Materials Project", "solid Tl₂O from the Materials Project"]}, "opposite_growth": {"chemical_potentials_from_elements_at_0_K_eV": {"O": -1.1}, "in_equilibrium_with": ["O₂ gas at 1000 K and 1 bar"], "adds_to_formation_energy_eV": 0.25}, "unpaired_electrons": {"+2": 0, "+1": 1, "0": 0}, "capture_of_a_carrier": {"charge_before": 1, "captures": "electron", "zero_phonon_line_eV": 1.65, "relaxation_energy_eV": 0.8, "mean_phonon_energy_meV": 52, "huang_rhys_factor": 15.5, "classical_barrier_to_nonradiative_capture_eV": 0.23, "emission_peak_if_radiative_eV": 0.85, "emission_width_at_300_K_eV": 0.55}}, "structure": {"origin_choice": 2, "cell": {"a": 13.197, "c": 4.707}, "sites": [["Li", "2a", 0.75, 0.25, 0.75], ["Li", "2b", 0.75, 0.25, 0.25], ["Li", "4d", 0.25, 0.25, 0.1543], ["Li", "8f", -0.0113, 0.0113, 0.25], ["Li", "8f", 0.1204, 0.8796, 0.25], ["Li", "16h", 0.11, 0.1413, 0.6849], ["Tl", "8g", 0.25, 0.5231, 0.7113], ["O", "8g", 0.25, 0.1338, 0.9117], ["O", "8g", 0.25, 0.6359, 0.0238], ["O", "16h", 0.0101, 0.1143, 0.9699]], "relaxed_in": "r²SCAN", "starting_structure": "a measured one from the Crystallography Open Database"}, "ground_state": {"method": "r²SCAN", "program": "our DFT code", "energy_above_hull_meV_per_atom": 0, "magnetic_order": "none"}, "notes_on_the_results": {"notes": ["Charges from +2 to 0 were calculated, in a supercell of 160 atoms whose images lie 9.4 Å apart. There, at one mean-value k-point, away from Γ, VASP relaxed eight defect structures with PBEsol, and then, with r²SCAN, the best at each charge that the defect held. A relaxation stops, often at its first step in the second functional, once it is predicted to gain under 4 meV more in the first or 8 meV in the second, and that gain is counted. One that runs out of steps may have up to 50 meV left. The size correction (after Kumagai and Oba) uses a static permittivity of 9.1 to 12.4 by axis. Of three sites it is on the one that is lowest at a charge of +2, by 0.49 and 0.62 eV in PBEsol. Its other charges were started only there, and on another site its levels may differ.", "Aligned by the mean electrostatic potential, HSE06's valence-band top lies 0.77 eV below r²SCAN's, and its conduction-band bottom 0.30 eV above r²SCAN's, whose gap is 2.24 eV with the supercell's settings. These values leave out spin–orbit coupling, which hardly changes the ground state's gap. Unless it is said below, a deep level stays put while those edges move, so its depth changes by that edge's shift.", "At a charge of +2, its 4 nearest Li (at first 1.84 to 2.02 Å away) move by 0.2 to 0.4 Å outwards, and its nearest Tl (at first 2.09 Å away) moves about 0.55 Å outwards. At a charge of +1, with one unpaired electron and 79% of the atoms' spin on one Tl and three O, its 4 nearest Li (at first 1.84 to 2.02 Å away) move by 0.1 to 0.4 Å outwards, and its nearest Tl (at first 2.09 Å away) moves about 0.1 Å inwards. At a charge of 0, its 4 nearest Li (at first 1.84 to 2.02 Å away) move by up to 0.3 Å outwards, and its nearest Tl (at first 2.09 Å away) moves about 0.4 Å inwards.", "At a charge of +1 the defect can capture an electron from the conduction-band bottom, which frees 1.65 eV. The atoms then move, by 4.4 amu^½ Å in mass-weighted distance, and give 0.80 eV to phonons, so the emission peaks at 0.85 eV. Of that relaxation, 0.27 eV is the correction for the cell's size, mostly for the ions' polarisation beyond it. The motion and its forces are only those within the cell. By the forces that set off that motion, the phonons' mean energy is 52 meV, and so the Huang–Rhys factor is 16. That makes the band 0.48 eV wide at half its height in the cold, and 0.55 eV at 300 K. The two states' parabolas cross 0.23 eV up, which is the classical barrier to capture without light. Any error in HSE06's gap passes into these energies. Stiff modes rule the phonons' mean energy, so the Huang–Rhys factor is a lower bound. In our tests in GaN, this method's emission peaks were 0.15 to 0.9 eV too low.", "No run was made at a negative charge, since the search stops where PBEsol shows no level of the defect's own for more electrons, so such a state isn't ruled out.", "O₂ is taken as no richer than at 1000 K and 1 bar, and all else is at 0 K. With the Fermi level less than 0.99 eV above the valence-band top its energy is below zero, so it would form until it had pushed the Fermi level back."]}, "run_times": {"this_property": ["Our DFT code, HSE06 single point with band energies (80 atoms, 12 k-points, bands at 2 k-points): 6.7 min on 32 vCPUs (Intel Xeon).", "Our DFT code, r²SCAN single point with band energies (80 atoms, 32 k-points, bands at 4 k-points): 31 s on 16 vCPUs (Intel Xeon).", "Our DFT code, r²SCAN DFPT Γ-point phonons, permittivity and Born charges with their ground state (80 atoms, 16 k-points, further k-points of its own for the field's response): 6.9 min on 16 vCPUs (Intel Xeon).", "pydefect, finite-size charge corrections, 9 runs: 2 to 4 s each on 4 vCPUs (AMD EPYC), summing to 25 s.", "Its runs, timed or not, include those on the perfect crystal, and any on an element, but not those behind its hull of competing phases."]}}